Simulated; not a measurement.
{"formula": "Ca4Ag2N", "space_group": "I4_1/amd", "property": "Bader charges", "method": {"name": "r²SCAN, with Bader's analysis of the density", "program": "our DFT code", "known_error": "In our tests on over 100 crystals, our DFT code's and VASP's mean charges of an element differed by 0.01 e in the median, and by about 0.3 e at most, in perchlorates, where our DFT code's match a calculation with all the electrons."}, "notes": ["A Bader charge is not an oxidation state: in a salt it's usually smaller, and in an alloy it also counts how the atoms share the space.", "Our own script averages the atoms' charges, and gives any maximum of the density on a bond between two like atoms of a non-metal or metalloid to those atoms.", "Electrons between the atoms, as in an electride, count as an atom's unless the density has a maximum there."], "values": {"mean_charges_e": {"Ca": 1.31, "Ag": -1.59, "N": -2.07}, "mean_basin_volumes_Å3": {"Ca": 15.6, "Ag": 42.1, "N": 19.7}}, "structure": {"origin_choice": 2, "cell": {"a": 4.791, "c": 28.995}, "sites": [["Ca", "8e", 0, 0.25, 0.125], ["Ca", "8e", 0, 0.25, 0.7935], ["Ag", "8e", 0, 0.25, 0.2844], ["N", "4a", 0, 0.75, 0.125]], "relaxed_in": "r²SCAN", "starting_structure": "a calculated one, made by putting other elements into a structure from the Materials Project or the Crystallography Open Database and relaxing it with the learned potential PET-OMat"}, "ground_state": {"method": "r²SCAN", "program": "our DFT code", "energy_above_hull_meV_per_atom": 47, "magnetic_order": "none"}, "run_times": {"this_property": ["Our DFT code, r²SCAN single point with Bader charges (14 atoms, 256 k-points): 32 s on 4 vCPUs (AMD EPYC)."]}}